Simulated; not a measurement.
{"formula": "CaCuCrS3", "space_group": "P2_1/m", "property": "band gap", "method": {"name": "HSE06, without phonons or spin–orbit coupling", "program": "dft", "known_error": "In our tests on 44 magnetic insulators of 3d metals, HSE06 missed the measured gap, mostly an edge of absorption, by 0.7 eV on average, and was usually too wide."}, "notes": ["Whether the gap is direct is judged in the zone of the magnetic cell, which is twice as large as the crystal's primitive cell and folds its bands.", "HSE06 can open a false gap in a magnetic chalcogenide, pnictide or intermetallic compound of V, Cr, Fe, Co or Ni that is really a metal, or make a real gap far too wide: in one of our tests three times the measured one.", "The remaining notes are on the crystal's structure and ground state.", "r²SCAN can choose the wrong magnetic order, or give one to a crystal that really has none."], "values": {"band_gap_eV": 1.45, "gap_type": "direct", "least_direct_gap_eV": 1.45}, "structure": {"cell": {"a": 7.368, "b": 3.668, "c": 8.228, "beta": 104.81}, "sites": [["Ca", "2e", 0.2023, 0.25, 0.2525], ["Cu", "2e", 0.0857, 0.25, 0.5904], ["Cr", "2e", 0.669, 0.25, 0.1559], ["S", "2e", 0.1151, 0.25, 0.8716], ["S", "2e", 0.554, 0.25, 0.8546], ["S", "2e", 0.7478, 0.25, 0.4676]], "relaxed_in": "r²SCAN", "starting_structure": "a calculated one from the Open Quantum Materials Database"}, "ground_state": {"method": "r²SCAN", "program": "dft", "energy_above_hull_meV_per_atom": 61, "band_gap_eV": 0.7, "magnetic_order": "antiferromagnetic"}, "run_times": {"this_property": ["HSE06 single point with band energies (24 atoms, 18 k-points, bands at 7 k-points, spin-polarised): 82 s on 16 vCPUs (AMD EPYC)."]}}